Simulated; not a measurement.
{"formula": "Ti3CSbN", "space_group": "P-3m1", "property": "relaxed structure and formation energy", "method": {"name": "r²SCAN", "program": "dft", "known_error": "On compounds other than oxides and halides in our tests, it missed measured formation enthalpies by 0.06 eV per atom and volumes by 1.6% on average. Its competing phases and elements may have used any of our builds. Put on one zero, their energies agreed within 0.13 meV per atom in nine of ten, but about one magnetic run in fifty ended in another state."}, "notes": ["A learned potential took the relaxation's first steps, and DFT finished it. No distortion of lower symmetry was looked for, except any that an order of spins or orbitals brings, so the crystal may be unstable against one.", "The values with spin–orbit coupling rest on a further run, with no atom moved. All the others leave it out.", "The hull is built from a list of measured and predicted phases of these elements, in the same method. Most of those were relaxed by a learned potential and then loosely by DFT, which in a few left the potential's cell as it was.", "In our tests the cohesive energies of 22 transition metals missed by 0.4 eV per atom on average, and a compound carries its elements' errors in proportion.", "The states at the Fermi level are averaged over about 0.1 eV.", "A label such as Ti1 counts that element's sites, in the structure's order.", "Our list of phases has no other structure of this formula, so none was compared."], "structure": {"cell": {"a": 3.168, "c": 17.949}, "sites": [["Ti", "1a", 0, 0, 0], ["Ti", "1b", 0, 0, 0.5], ["Ti", "2d", "1/3", "2/3", 0.1227], ["Ti", "2d", "1/3", "2/3", 0.3714], ["C", "2d", "1/3", "2/3", 0.571], ["Sb", "2c", 0, 0, 0.2461], ["N", "2d", "1/3", "2/3", 0.9324]], "relaxed_in": "r²SCAN", "before_relaxation": {"source": "a calculated one from the Open Quantum Materials Database", "space_group": "P-3m1", "cell": {"a": 3.164, "c": 18.085}, "sites": [["Ti", "1a", 0, 0, 0], ["Ti", "1b", 0, 0, 0.5], ["Ti", "2d", "1/3", "2/3", 0.1226], ["Ti", "2d", "1/3", "2/3", 0.3723], ["C", "2d", "1/3", "2/3", 0.57], ["Sb", "2c", 0, 0, 0.2469], ["N", "2d", "1/3", "2/3", 0.9325]]}}, "values": {"formation_energy_eV_per_atom": -1.1, "energy_above_hull_meV_per_atom": 93, "cohesive_energy_eV_per_atom": 5.93, "band_gap_eV": 0.0, "states_at_fermi_level_per_eV_per_atom": 0.54, "unenhanced_sommerfeld_coefficient_mJ_per_K2_per_mol_of_atoms": 1.28, "density_g_per_cm3": 6.2, "volume_Å3_per_atom": 13.0, "magnetic_order": "none", "formation_energy_with_spin_orbit_eV_per_atom": -1.099, "band_gap_with_spin_orbit_eV": 0.0, "states_at_fermi_level_with_spin_orbit_per_eV_per_atom": 0.55, "dimensions_of_bonding": 3, "is_polar": false, "nearest_neighbours_Å": {"Ti–N": 2.08, "Ti–C": 2.1, "Ti–Sb": 2.87}, "neighbours": {"Ti1": "6 N at 2.19 Å and 12 Ti (6 at 2.86 and 6 at 3.17 Å) [TiN₆ octahedron]", "Ti2": "6 C at 2.23 Å and 12 Ti (6 at 2.94 and 6 at 3.17 Å) [TiC₆ octahedron]", "Ti3": "3 N at 2.08 Å, 9 Ti (3 at 2.86 and 6 at 3.17 Å) and 3 Sb at 2.87 Å", "Ti4": "3 C at 2.10 Å, 3 Sb at 2.90 Å and 9 Ti (3 at 2.94 and 6 at 3.17 Å)", "C": "6 Ti (3 at 2.10 and 3 at 2.23 Å) [CTi₆ octahedron, angles 86 to 98°]", "Sb": "6 Ti (3 at 2.87 and 3 at 2.90 Å) and 6 Sb at 3.17 Å [anticuboctahedron]", "N": "6 Ti (3 at 2.08 and 3 at 2.19 Å) [NTi₆ octahedron, angles 84 to 99°]"}, "lowest_mixture_of_other_formulas": [{"formula": "Ti2CN", "space_group": "I4_1/amd", "share_of_atoms": 0.667, "formation_energy_eV_per_atom": -1.506, "structure_is_from": "our own calculations"}, {"formula": "TiSb", "space_group": "P6_3/mmc", "share_of_atoms": 0.333, "formation_energy_eV_per_atom": -0.567, "structure_is_from": "the Materials Project"}], "energy_above_that_mixture_meV_per_atom": 93}, "notes_on_the_results": {"notes": ["Through its 0 to 6 C and 0 to 6 N, each Ti shares edges with 3 to 12 Ti, and corners with 6 to 9 Ti (Ti–N/C–Ti 98 to 175°). That count leaves out Sb.", "The formation energy is relative to ω-Ti (lower in r²SCAN than its usual form), graphite, rhombohedral Sb and N₂ molecules.", "No lower state came from starting with parallel or opposed spins."]}, "run_times": {"relaxation_and_ground_state": ["The learned potential PET-MAD, first guess at the structure, which DFT may not use (12 atoms): 10 s on 4 vCPUs (AMD EPYC).", "r²SCAN single point, 8 runs (12 atoms): from 7 s (242 k-points, light settings) to 19 s (242 k-points, spin-polarised, light settings) on 4 vCPUs (AMD EPYC), summing to 1.8 min.", "r²SCAN single point, 3 runs (24 atoms, spin-polarised, light settings): from 11 s (121 k-points) to 21 s (144 k-points) on 16 vCPUs (AMD EPYC), summing to 51 s.", "r²SCAN relaxation, 2 runs (12 atoms): 10 s (288 k-points, 6 steps) and 11 s (729 k-points, 4 steps) on 16 vCPUs (AMD EPYC).", "r²SCAN single point with band energies (12 atoms, 288 k-points, bands at 192 k-points): 10 s on 16 vCPUs (AMD EPYC).", "r²SCAN single point with density of states (12 atoms, 144 k-points, 1,152-point k-mesh for the density of states): 6 s on 16 vCPUs (AMD EPYC).", "r²SCAN+SOC single point with density of states (12 atoms, 144 k-points, 1,152-point k-mesh for the density of states): 16 s on 16 vCPUs (AMD EPYC).", "Together these used 35 vCPU-minutes."]}}